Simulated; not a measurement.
{"series": "Knocking Si, kicked without its ligands, off Si(100)-(2×1), with one H on each dimer atom, along the normal, after a modification (3 in the cell, or 2.5 per nm²)", "what_changes": "the modifier, and with it the site", "about": "These values are gathered from the members' own records, and the series may have further members that aren't given here. A pair of members is compared in the methods that have both. The methods disagree on it if two put it in opposite orders, each by more than any stated margin, and it's otherwise too close to tell if one is within that margin. Signs are counted likewise. A percentage is null where the mean size is within the margin. Agreement between methods doesn't show that they're right.", "quantities": [{"quantity": "the frozen removal energy, in eV", "methods_and_checks": ["In VASP, on few k-points. The energy to take the kicked atoms far away with every atom frozen, theirs and the slab's, as single points on the r²SCAN structure. The slab and the free atoms are each neutral, and each the lowest that a few starting spins led to. The other methods start from r²SCAN's electronic states, and only rVV10 has long-range dispersion. Nothing relaxes, so it's more than a desorption energy. It can't be measured."], "members": [{"member": "added HCl: Si from atom 72, with 4 bonds to Cl, H and Si", "note": "Its own record lists doubts.", "r²SCAN": 12.08, "r²SCAN+rVV10": 12.19, "PBEsol": 12.16, "RPBE": 11.2, "HSE06": 12.29}, {"member": "added HF: Si from atom 68, with 4 bonds to F and Si", "note": "Its own record lists doubts.", "r²SCAN": 16.95, "r²SCAN+rVV10": 17.09, "PBEsol": 16.75, "RPBE": 15.21, "HSE06": 17.2}], "agreement": {"margin": 0.1, "all methods": {"on_each_member's_sign": {"agree": 2, "disagree": 0}, "on_each_pair's_order": {"agree": 1, "disagree": 0}}, "r²SCAN+rVV10 against r²SCAN": {"on_each_member's_sign": {"agree": 2, "disagree": 0}, "on_each_pair's_order": {"agree": 1, "disagree": 0}, "mean_difference": 0.125, "mean_absolute_difference_as_percent_of_the_mean_size": 0.9, "mean_absolute_difference_in_changes_between_members_as_percent_of_their_mean_size": 0.6}, "PBEsol against r²SCAN": {"on_each_member's_sign": {"agree": 2, "disagree": 0}, "on_each_pair's_order": {"agree": 1, "disagree": 0}, "mean_difference": -0.06, "mean_absolute_difference_as_percent_of_the_mean_size": 1.0, "mean_absolute_difference_in_changes_between_members_as_percent_of_their_mean_size": 5.7}, "RPBE against r²SCAN": {"on_each_member's_sign": {"agree": 2, "disagree": 0}, "on_each_pair's_order": {"agree": 1, "disagree": 0}, "mean_difference": -1.31, "mean_absolute_difference_as_percent_of_the_mean_size": 9.0, "mean_absolute_difference_in_changes_between_members_as_percent_of_their_mean_size": 17.7}, "HSE06 against r²SCAN": {"on_each_member's_sign": {"agree": 2, "disagree": 0}, "on_each_pair's_order": {"agree": 1, "disagree": 0}, "mean_difference": 0.23, "mean_absolute_difference_as_percent_of_the_mean_size": 1.6, "mean_absolute_difference_in_changes_between_members_as_percent_of_their_mean_size": 0.8}}}]}